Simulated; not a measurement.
{"fragment": "Ti(cyclo[CCHCHCHCH])Cp", "formula": "TiC10H9", "abbreviations": {"Cp": "cyclopentadienyl, C5H5"}, "face": "TiSi(210)", "about": "Part of a network of reactions for the thermal atomic layer deposition of TiSi on itself. The slab was cut from the crystal at rev-vdW-DF2's lattice (a = 6.520, b = 3.632, c = 4.994 Å), and is 8.2 Å thick, with its lowest 56% of atoms held and Si outermost. In rev-vdW-DF2 it had the lowest surface energy of 38 endings of 9 low-index faces that aren't polar, each in its smallest cell, at chemical potentials midway between those of the film's equilibria with its two neighbouring solids. In rev-vdW-DF2's tests of this slab with Cl, CO and an adatom, a finer k-mesh than the energies' moved an energy of adsorption by up to 0.005 eV (0.3%), a wider cell (where the site was the same) by 0.006 eV (0.4%), and more held layers by 0.03 eV (1.6%), where the percentages are of those energies' mean size.", "method": "Plane-wave PAW DFT. rev-vdW-DF2 made the structures and vibrations, from starts that learned potentials proposed, and r²SCAN+rVV10, optB88-vdW and RPBE are single points on those structures. optB88-vdW is close kin to rev-vdW-DF2, so their agreement shows little, and RPBE has no dispersion, so it binds large fragments too weakly. A star marks what is adsorbed. Each fragment is alone in its cell on a clean face, where a film that grows is crowded and rough. Energies are electronic, with no zero-point energy unless they say so. The slab is Ti64Si64, with its lowest 72 atoms held, in a cell of 1.95 nm² by 27.5 Å, with a dipole correction. Its k-mesh is 2×2 shifted for structures and 2×2 shifted for energies, which are extrapolated from a Gaussian smearing of 0.2 eV. Each energy had a search for lower electronic states. rev-vdW-DF2's also tested for a magnet, and the other methods have spin only where it found one. Free molecules and solids were relaxed in rev-vdW-DF2 too, in cells and meshes of their own, and each method has one cutoff for them and the slab. Atoms count as bonded within 1.22 times the sum of their covalent radii plus 0.1 Å, and hollows of different stacking aren't told apart. Wavenumbers are with the slab held still, so by the reduced mass the stretch of a bond to one of its atoms is too low, by up to about half where that atom is much the lighter.", "search": "The learned potential PET-MAD relaxed 112 starts, which were made by docking it at random sites. It then tried 96 changes to the lowest. Another learned potential relaxed 144 more starts. DFT relaxed 4 of the proposed structures.", "known_errors": ["Against 9 binding energies of H, O and small molecules on Ru, Rh and Ir, derived from measurements, the mean absolute error was 0.33 eV (29% of the mean size) in rev-vdW-DF2, 0.49 (43%) in r²SCAN+rVV10, 0.33 (29%) in optB88-vdW and 0.29 (25%) in RPBE. In rev-vdW-DF2, all of them were too strong. RPBE's error is mostly that of NH₃ and two alkanes, which it binds too weakly or not at all. In rev-vdW-DF2, 7 differences between them of over 0.2 eV (0.61 on average) were 25% off, and 100% had the right sign. So rev-vdW-DF2 missed our pass mark (0.2 eV and 25%, with differences under 50% off and 85% right in sign). Trends between faces are barely tested. No measured case had a halogen, a precursor or a large ligand, or was on Mo or a compound.", "In all 26 whole reactions that were checked against tabulated enthalpies (of metal halides, carbonyls and RuO₄), all four methods put the way from the gaseous precursor to the film too far uphill, by a mean 1.6 to 1.9 eV a molecule (47% to 57% of the mean size). Their spread doesn't show this error, and how it's shared among the steps is unknown.", "A random 75 early fragments were searched again, about three times as hard and from another seed. In rev-vdW-DF2 that found a state over 0.1 eV lower (3% of a mean formation energy) in 6 of them, by at most 0.8 eV. The larger ones among them had had about 50 to 65 starts on PET-MAD, where later ones have 112."], "first_starts_that_became_something_else_on_PET-MAD": {"Ti([CH]1[CH][CH][C]([CH]2[CH][CH][CH][CH]2)[CH]1)*": 7}, "formation_energy_eV": {"reaction": "Ti(solid) + 10 CH4(g) → Ti(cyclo[CCHCHCHCH])(Cp)* + 15.5 H2(g)", "rev-vdW-DF2": 8.88, "r²SCAN+rVV10": 10.2, "optB88-vdW": 8.9, "RPBE": 12.02, "range": "3.14 eV, 31% of their mean size (1.32 eV without RPBE)", "signs": "agree"}, "in_rev-vdW-DF2": {"bonded": "Ti to 2 Si and 2 Ti; C to 1 Si and 1 Ti; C to 1 Ti (×3); C to 2 Ti", "bonds_to_the_slab_Å": {"Ti1–Si(s)": [2.46, 2.56], "Ti1–Ti(s)": [3.15, 3.2], "C12–Si(s)": [1.98], "C12–Ti(s)": [2.4], "C13–Ti(s)": [2.42], "C15–Ti(s)": [2.43], "C17–Ti(s)": [2.39], "C19–Ti(s)": [2.31, 2.54]}, "own_bonds_Å": {"Ti1–C2": 2.32, "Ti1–C4": 2.35, "C2–C4": 1.43, "Ti1–C6": 2.35, "C4–C6": 1.42, "Ti1–C8": 2.35, "C6–C8": 1.43, "Ti1–C10": 2.35, "C2–C10": 1.43, "C8–C10": 1.42, "Ti1–C12": 2.29, "C12–C13": 1.45, "C13–C15": 1.41, "C15–C17": 1.42, "C12–C19": 1.46, "C17–C19": 1.43}, "bader_charge_e": -0.6, "bader_charges_e": {"Ti1": 1.28, "C2": -0.24, "C4": -0.13, "C6": -0.14, "C8": -0.16, "C10": -0.15, "C12": -0.83, "C13": -0.14, "C15": -0.12, "C17": -0.14, "C19": -0.29}, "work_function_eV": {"clean": 4.58, "with_it": 4.04}, "d_band_centre_of_the_bonded_atoms_when_clean_eV": 1.02, "moment_of_the_cell_μB": 0.64, "largest_move_of_a_slab_atom_Å": 0.38, "wavenumbers_cm-1": "52 85 103 105 119 144 170 191 214 268 298 306 323 333 400 574 591 594 599 778 779 783 796 812 818 821 822 838 870 874 887 926 952 985 997 1032 1032 1048 1053 1089 1107 1133 1222 1267 1300 1334 1351 1383 1384 1404 1410 2783 2906 3107 3120 3129 3133 3136 3145 3146", "poses_and_their_eV_above_it_on_the_structures_mesh": [["Ti to 2 Si and 2 Ti; C to 1 Si and 1 Ti; C to 1 Ti (×3); C to 2 Ti", 0.0], ["Ti to 2 Si and 1 Ti; C to 1 Ti (×2); H to 1 Ti; C to 1 Si and 2 Ti", 0.12], ["Ti to 1 Si and 2 Ti; C to 1 Ti (×2); H to 1 Ti; C to 1 Si and 2 Ti", 0.2], ["Ti to 1 Si and 1 Ti; C to 1 Ti; H to 1 Ti; C to 1 Si and 1 Ti", 0.22]], "structure_Å": "Ti1 0.00 0.00 1.49; C2 -0.76 1.99 2.42; H3 -1.26 2.86 1.96; C4 -1.41 0.93 3.13; H5 -2.47 0.73 3.11; C6 -0.42 0.18 3.80; H7 -0.59 -0.72 4.40; C8 0.85 0.78 3.54; H9 1.81 0.42 3.90; C10 0.64 1.90 2.71; H11 1.41 2.58 2.33; C12 -1.09 -2.02 1.51; C13 -0.91 -3.35 2.06; H14 0.06 -3.83 2.21; C15 -2.17 -3.91 2.35; H16 -2.33 -4.89 2.80; C17 -3.18 -2.99 1.97; H18 -4.25 -3.11 2.14; C19 -2.53 -1.84 1.42; H20 -3.05 -0.86 1.28; Si(s) -0.03 0.29 -0.95; Ti(s) 2.30 -1.01 -0.42; Ti(s) -1.29 2.34 -0.28; Si(s) 0.03 -1.99 -0.13; Ti(s) -2.06 -3.56 -0.06; Ti(s) -2.49 -0.57 -0.78"}, "notes_on_the_results": {"doubts": ["It has a ring that lies on the slab, and holds its Ti by only one carbon, so it's well on the way to splitting."]}, "run_times": ["a search for a fragment's poses with the learned potential PET-MAD (148 atoms): 1,463 s on 16 vCPUs (AMD EPYC).", "relaxations with a learned potential, and not DFT (148 atoms): 39 s on one shared H100.", "rev-vdW-DF2 relaxation of a slab, 5 runs (128 to 148 atoms): 98 to 4,736 s each on 16 vCPUs (AMD EPYC, Intel Xeon).", "rev-vdW-DF2 single point on a slab, with a search for lower electronic states, 3 runs (128 to 148 atoms): 168 to 1,819 s each on 16 vCPUs (AMD EPYC, Intel Xeon).", "r²SCAN+rVV10 single point on a slab, with a search for lower electronic states, 2 runs (128 to 148 atoms): 363 to 1,749 s each on 16 vCPUs (Intel Xeon).", "optB88-vdW single point on a slab, with a search for lower electronic states, 2 runs (128 to 148 atoms): 154 to 542 s each on 16 vCPUs (Intel Xeon).", "RPBE single point on a slab, with a search for lower electronic states, 2 runs (128 to 148 atoms): 49 to 268 s each on 16 vCPUs (AMD EPYC).", "rev-vdW-DF2 force constants of an adsorbate by finite differences in the DFT code, 4 runs (148 atoms): 2,668 to 4,240 s each on 16 vCPUs (AMD EPYC, Intel Xeon)."]}